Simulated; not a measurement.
{"formula": "SiO2", "space_group": "P3_221", "property": "point defect", "of": {"defect": "As on O's site"}, "method": {"name": "r²SCAN supercell at one k-point, searched from several starting structures in PBEsol, corrected for its size, and set against HSE06's band edges, with the energies of the states that are stable or nearly so from a larger supercell of 162 atoms", "program": "VASP 6.6.1, with our DFT code for the band edges and the permittivity, and pydefect 0.10.1 for the correction", "known_error": "This sort of defect wasn't checked systematically, but donors' levels deeper than 0.1 eV were 0.4 eV from measured ones on average, and anion vacancies' 0.6 eV; formation energies were 0.5 eV off for Schottky and Frenkel pairs, nearly all in halides, and a like calculation of neutral oxygen vacancies was 0.8 eV off; those tests had no larger supercell."}, "notes": ["Charges from +3 to −1 were calculated, in a supercell of 72 atoms whose images lie 9.8 Å apart. There, at one mean-value k-point, away from Γ, VASP relaxed 27 defect structures with PBEsol, and then, with r²SCAN, the best at each charge that the defect held. A relaxation stops, often at its first step in the second functional, once it is predicted to gain under 4 meV more in the first or 8 meV in the second, and that gain is counted. One that runs out of steps may have up to 50 meV left. The size correction (after Kumagai and Oba) uses a static permittivity of 4.4 to 4.6 by axis.", "The remaining notes are on the crystal's structure and ground state.", "The gap in r²SCAN is typically 20 to 30% too narrow, by our tests."], "caution": "Some of these results are doubtful; see the notes after them.", "structure": {"cell": {"a": 4.923, "c": 5.418}, "sites": [["Si", "3a", 0.4693, 0, "2/3"], ["O", "6c", 0.1448, 0.7315, 0.5483]], "relaxed_in": "r²SCAN", "starting_structure": "a measured one from the Crystallography Open Database"}, "values": {"host_band_gap_eV": 7.78, "stable_charges": [3, 2, 1, 0, -1], "further_charges_may_be_stable": true, "transition_levels": [{"charges": "+3/+2", "above_valence_band_eV": 1.06, "below_conduction_band_eV": 6.71}, {"charges": "+2/+1", "above_valence_band_eV": 2.19, "below_conduction_band_eV": 5.59}, {"charges": "+1/0", "above_valence_band_eV": 2.47, "below_conduction_band_eV": 5.31}, {"charges": "0/-1", "above_valence_band_eV": 5.16, "below_conduction_band_eV": 2.62}], "formation_energy_with_fermi_level_at_valence_band_top_eV": {"+3": -2.84, "+2": -1.78, "+1": 0.41, "0": 2.88, "-1": 8.04}, "formation_energy_with_fermi_level_in_mid_gap_eV": 2.88, "growth_for_these_energies": {"favours_the_defect": "most", "chemical_potentials_from_elements_at_0_K_eV": {"As": -0.09, "O": -4.45}, "in_equilibrium_with": ["solid SiAs₂ from the Materials Project"]}, "unpaired_electrons": {"+3": 0, "+2": 1, "+1": 0, "0": 1, "-1": 0}, "capture_of_a_carrier": {"charge_before": -1, "captures": "hole", "zero_phonon_line_eV": 5.16, "relaxation_energy_eV": 0.99, "mean_phonon_energy_meV": 85, "huang_rhys_factor": 11.7, "classical_barrier_to_nonradiative_capture_eV": 4.39, "emission_peak_if_radiative_eV": 4.17, "emission_width_at_300_K_eV": 0.71}}, "ground_state": {"method": "r²SCAN", "program": "our DFT code", "energy_above_hull_meV_per_atom": 0, "magnetic_order": "none"}, "notes_on_the_results": {"notes": ["Aligned by the mean electrostatic potential, HSE06's valence-band top lies 0.88 eV below r²SCAN's, and its conduction-band bottom 0.30 eV above r²SCAN's, whose gap is 6.60 eV with the supercell's settings. Unless it is said below, a deep level stays put while those edges move, so its depth changes by that edge's shift.", "With r²SCAN, VASP also relaxed the states that are stable or nearly so in a larger supercell, of 162 atoms whose images lie 13.8 Å apart, and corrected them likewise. That changed their energies by +0.53 eV at +3, +0.26 eV at +2, +0.09 eV at +1, −0.15 eV at 0 and −0.21 eV at −1. The results include those changes, while the structures, the relaxation that follows a capture and any other state's energy are the first cell's. Counting from the valence-band top, the first cell alone gave (+3/+2) at 1.34 eV; (+2/+1) at 2.36 eV; (+1/0) at 2.71 eV; (0/−1) at 5.22 eV. A still larger cell might move (+3/+2), (+2/+1), (+1/0) and the formation energy by up to as much again, either way.", "At a charge of −1, it has 2 Si at 2.15 to 2.19 Å, where O had 2 Si at 1.61 Å, and lies 0.8 Å off the site. At a charge of 0, with one unpaired electron and 75% of the atoms' spin on one As, it has 2 Si at 2.23 to 2.26 Å, where O had 2 Si at 1.61 Å, and lies 0.8 Å off the site. At a charge of +1, it has 1 O at 2.12 Å and 2 Si at 2.29 to 2.36 Å, where O had 2 Si at 1.61 Å, and lies 1.1 Å off the site, and 3 O atoms have moved 0.6 to 0.7 Å off their sites. At a charge of +2, with one unpaired electron and 78% of the atoms' spin on one As, it has 1 O at 2.07 Å and 1 Si at 2.36 Å, where O had 2 Si at 1.61 Å (of which 1 Si is now 3.25 Å away), and lies 1.1 Å off the site, and one Si atom has moved 1.5 Å away from the defect's site. At a charge of +3, it has 2 O at 2.00 Å, where O had 2 Si at 1.61 Å (of which 2 Si are now 2.50 to 3.36 Å away), and lies 1.4 Å off the site, and one Si atom has moved 1.4 Å away from the defect's site.", "At a charge of −1 the defect can capture a hole from the valence-band top, which frees 5.16 eV. The atoms then move, by 2.9 amu^½ Å in mass-weighted distance, and give 0.99 eV to phonons, so the emission peaks at 4.17 eV. Of that relaxation, 0.38 eV is the correction for the cell's size, mostly for the ions' polarisation beyond it. The motion and its forces are only those within the cell. By the forces that set off that motion, the phonons' mean energy is 85 meV, and so the Huang–Rhys factor is 12. That makes the band 0.68 eV wide at half its height in the cold, and 0.71 eV at 300 K. The two states' parabolas cross 4.4 eV up, which is the classical barrier to capture without light. Any error in HSE06's gap passes into these energies. Stiff modes rule the phonons' mean energy, so the Huang–Rhys factor is a lower bound. The hole is taken from its band's edge, though by this method it first traps itself in this crystal, by 0.68 eV, which would lower the zero-phonon line by as much. In our tests in GaN, this method's emission peaks were 0.15 to 0.9 eV too low.", "At a charge of +3, +2 and +1 at least one starting structure didn't settle, or rearranged the whole cell, and is left out.", "O₂ is taken as no richer than at 1000 K and 1 bar, and all else is at 0 K. With the Fermi level less than 0.95 eV above the valence-band top its energy is below zero, so it would form until it had pushed the Fermi level back. The supercell's shape and volume were held, and the strain around this As reaches its images, so the formation energies may be too high or too low.", "The size correction reaches 3.6 eV in the first supercell, so the energy at a charge of +3 and +2 is less sure. No charge more positive than +3 was calculated, though it may reach one, so a level may be missing, and the formation energy too high. Only the nearest neighbours are listed, so longer bonds may be left out. HSE06 often makes so wide a gap too narrow, by a few tenths of an eV or, in the widest, by over 2 eV, so levels may lie further from one edge or both than is given, and one just inside the true gap may be missed. The edges' error also passes into the formation energies of charged states, and of those with a shallow or localised carrier.", "The functionals r²SCAN and HSE06 agree that this defect can turn positive (a donor level) or negative (an acceptor level), and that it is stable at a charge of +3, +2, +1, 0 and −1. A level counts here however deep it is, and needn't dope the crystal. Further charges may be stable in each. The defect has no settled list of charges in DD-RSH-CAM. Of the levels that can be compared, (+3/+2) differs most: r²SCAN and HSE06 put it 14% and 15% of the way up their gaps, and differ by 1% of the gap. Levels that aren't settled in DD-RSH-CAM are left out of this comparison, and the functionals may differ more on those. These results aren't independent: each hybrid starts from r²SCAN's structures and spins and tries no other charge, and r²SCAN takes HSE06's band edges."]}, "run_times": {"this_property": ["Our DFT code, r²SCAN single point (9 atoms, 5×5×5 k-mesh): 3 s on 4 vCPUs (AMD EPYC).", "Our DFT code, HSE06 single point with band energies (9 atoms, 4×4×4 k-mesh, bands at 3 k-points): 11 s on 16 vCPUs (AMD EPYC).", "Our DFT code, r²SCAN single point with band energies (9 atoms, 180 k-points, bands at 4 k-points): 4 s on 4 vCPUs (AMD EPYC).", "Our DFT code, r²SCAN DFPT Γ-point phonons, permittivity and Born charges with their ground state (9 atoms, 5×5×5 k-mesh, further k-points of its own for the field's response): 11 s on 16 vCPUs (AMD EPYC).", "pydefect, finite-size charge corrections, 32 runs: 2 to 3 s each on 4 vCPUs, summing to 86 s.", "Its runs, timed or not, include those on the perfect crystal, and any on an element, but not those behind its hull of competing phases."]}}